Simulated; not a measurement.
{"formula": "TlGeVTe3", "space_group": "P2_1/m", "property": "relaxed structure and formation energy", "method": {"name": "r²SCAN+rVV10", "program": "our DFT code"}, "notes": ["A learned potential took the relaxation's first steps, and DFT finished it. No distortion of lower symmetry was looked for, except any that an order of spins or orbitals brings, so the crystal may be unstable against one.", "The values with spin–orbit coupling rest on a further run, with no atom moved and the spins started along c. All the others leave it out. In our tests on six compounds, our DFT code and VASP differed by 0.01 eV per atom on average in the coupling's effect on the formation energy.", "The hull is built from a list of measured and predicted phases of these elements, in the same method. Most of those were relaxed by a learned potential and then loosely by DFT, which in a few left the potential's cell as it was.", "In our tests the cohesive energies of 22 transition metals missed by 0.4 eV per atom on average, and a compound carries its elements' errors in proportion.", "Without spin–orbit coupling, which lowers free atoms of Tl, Pb, Bi and Po, the cohesive energy is too high.", "A label such as Te1 counts that element's sites, in the structure's order.", "Our list of phases has no other structure of this formula, so none was compared.", "r²SCAN+rVV10 can give a metal moments that are too large, or that the real one lacks, and can choose the wrong order."], "caution": "Some of these results are doubtful; see the notes after them.", "values": {"formation_energy_eV_per_atom": -0.325, "energy_above_hull_meV_per_atom": 59, "cohesive_energy_eV_per_atom": 3.47, "band_gap_eV": 0.0, "states_at_fermi_level_per_eV_per_atom": 0.11, "unenhanced_sommerfeld_coefficient_mJ_per_K2_per_mol_of_atoms": 0.27, "density_g_per_cm3": 6.71, "volume_Å3_per_atom": 29.34, "magnetic_order": "ferromagnetic", "kind_of_order_is_decided_in_this_method": false, "net_moment_μB_per_formula_unit": 2.0, "formation_energy_with_spin_orbit_eV_per_atom": -0.299, "band_gap_with_spin_orbit_eV": 0.0, "states_at_fermi_level_with_spin_orbit_per_eV_per_atom": 0.16, "dimensions_of_bonding": 3, "is_polar": false, "nearest_neighbours_Å": {"Ge–Te": 2.65, "V–Te": 2.65, "Tl–Ge": 3.21}, "neighbours": {"Tl": "1 Ge at 3.21 Å and 7 Te at 3.47 to 3.67 Å", "Ge": "3 Te (1 at 2.65 and 2 at 2.77 Å), 2 Ge at 2.82 Å and 1 Tl at 3.21 Å", "V": "6 Te at 2.65 to 2.91 Å [VTe₆ octahedron, angles 84 to 101°]", "Te1": "1 Ge at 2.65 Å, 2 V at 2.83 Å and 2 Tl at 3.48 Å", "Te2": "3 V (1 at 2.65 and 2 at 2.77 Å) and 2 Tl at 3.47 Å", "Te3": "2 Ge at 2.77 Å, 1 V at 2.91 Å and 3 Tl (1 at 3.54 and 2 at 3.67 Å)"}, "shortest_distances_of_other_pairs_Å": {"V–V": 3.45, "Ge–V": 3.95}, "lowest_mixture_of_other_formulas": [{"formula": "VTe2", "space_group": "Pa-3", "share_of_atoms": 0.5, "formation_energy_eV_per_atom": -0.547, "structure_is_by_analogy": true}, {"formula": "Tl3GeTe3", "space_group": "P-1", "share_of_atoms": 0.389, "formation_energy_eV_per_atom": -0.284, "structure_is_from": "the Materials Project"}, {"formula": "Ge", "share_of_atoms": 0.111}], "energy_above_that_mixture_meV_per_atom": 59}, "structure": {"cell": {"a": 8.649, "b": 4.021, "c": 10.842, "beta": 110.98}, "sites": [["Tl", "2e", 0.2077, 0.25, 0.287], ["Ge", "2e", 0.1209, 0.25, 0.5509], ["V", "2e", 0.6094, 0.25, 0.1313], ["Te", "2e", 0.1439, 0.25, 0.8016], ["Te", "2e", 0.6194, 0.25, 0.8899], ["Te", "2e", 0.6465, 0.25, 0.4092]], "relaxed_in": "r²SCAN+rVV10", "before_relaxation": {"source": "a calculated one from the Open Quantum Materials Database", "space_group": "P2_1/m", "cell": {"a": 8.879, "b": 4.04, "c": 10.969, "beta": 111.82}, "sites": [["Tl", "2e", 0.2133, 0.25, 0.2895], ["Ge", "2e", 0.1178, 0.25, 0.5502], ["V", "2e", 0.6106, 0.25, 0.1306], ["Te", "2e", 0.1495, 0.25, 0.8031], ["Te", "2e", 0.6116, 0.25, 0.8888], ["Te", "2e", 0.651, 0.25, 0.4074]]}}, "notes_on_the_results": {"notes": ["The states at the Fermi level are averaged over about 0.1 eV. Its bands overlap so little that this average may be what gives it most of them, so they and the Sommerfeld coefficient are only rough.", "Through its 7 Te, Tl shares faces with 2 Tl and 1 V, edges with 2 Tl, 1 Ge and 1 V, and corners with 6 Ge and 8 V. Through its 3 Te, Ge shares edges with 1 Tl and 2 V, and corners with 6 Tl and 2 Ge (Ge–Te–Ge 93°). Through its 6 Te, V shares a face with 1 Tl, edges with 1 Tl, 2 Ge and 4 V, and corners with 8 Tl.", "The formation energy is relative to hcp Tl, diamond Ge, bcc V and trigonal Te.", "The magnetic order is undecided, since the lowest states are too close to rank with confidence.", "It has no gap, as the valence and conduction bands overlap, by at least 0.04 eV.", "With spin–orbit coupling it has no gap, as the valence and conduction bands, of both spins together, overlap by at least 0.09 eV. Without it there is none, as they overlap by at least 0.04 eV. The two overlaps come from different k-points, so a change in them needn't all be the coupling's.", "Its bands, in r²SCAN+rVV10, touch or overlap only slightly, and that functional can close a real gap."], "on_the_method": {"known_error": "On compounds with a large volume per atom in our tests, it missed measured formation enthalpies by 0.06 eV per atom and volumes by 1.7% on average. Its competing phases and elements may have used any of our builds. Put on one zero, their energies agreed within 0.13 meV per atom in nine of ten, but about one magnetic run in fifty ended in another state."}}, "run_times": {"relaxation_and_ground_state": ["The learned potential PET-OMat, first guess at the structure, which DFT may not use (12 atoms): 10 s on 4 vCPUs (Intel Xeon).", "Our DFT code, r²SCAN+rVV10 single point (12 atoms, 30 k-points, spin-polarised): 27 s on 4 vCPUs (Intel Xeon).", "Our DFT code, r²SCAN+rVV10 single point, 16 runs (light settings): from 8 s (12 atoms, 120 k-points) to 3.0 min (48 atoms, 36 k-points, spin-polarised) on 16 vCPUs (Intel Xeon), summing to 8.8 min.", "Our DFT code, r²SCAN+rVV10 relaxation, 7 runs (spin-polarised): from 31 s (12 atoms, 60 k-points, 8 steps) to 3.5 min (48 atoms, 36 k-points, 9 steps) on 16 vCPUs, summing to 12 min.", "Our DFT code, r²SCAN+rVV10 single point with band energies, 4 runs (12 atoms, 264 k-points, spin-polarised): from 46 s (bands at 51 k-points) to 92 s (bands at 204 k-points) on 16 vCPUs (Intel Xeon), summing to 4.0 min.", "Our DFT code, r²SCAN+rVV10 single point with density of states (12 atoms, 70 k-points, 560-point k-mesh for the density of states, spin-polarised): 1.7 min on 16 vCPUs (Intel Xeon).", "Our DFT code, r²SCAN+rVV10+SOC single point with density of states (12 atoms, 70 k-points, 560-point k-mesh for the density of states): 9.3 min on 16 vCPUs (Intel Xeon).", "Our DFT code, r²SCAN+rVV10+SOC single point with band energies (12 atoms, 70 k-points, bands at 23 k-points): 69 s on 16 vCPUs (Intel Xeon).", "Together these used 9.8 vCPU-hours."]}}